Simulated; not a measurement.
{"formula": "Cu2NiTe4", "space_group": "Imma", "property": "plasma frequency and Fermi velocity", "method": {"name": "r²SCAN", "program": "The DFT code and BoltzTraP2 26.3.1", "known_error": "In our tests on 28 metals, its plasma frequencies missed the measured ones by 13% in the median and were mostly too high, most of all in the magnets Fe and FeSn, at 1.7 and 2.6 times the measured."}, "notes": ["BoltzTraP2 interpolated the bands from 1963 irreducible k-points. The sums over the Fermi surface are at 300 K, without spin–orbit coupling. The plasma frequency is Drude's, unscreened. All electrons are taken to have one mean free path λ, which isn't calculated. Correlations that make electrons heavier are left out.", "These are the figures of the magnetic order that is given, and can change much with that order."], "caution": "The crystal's structure or ground state is in some doubt; see the notes after the results.", "values": {"plasma_frequency_eV": 4.17, "rms_fermi_velocity_1e5_m_per_s": 4.94, "resistivity_times_mean_free_path_1e-16_ohm_m2": 15.0, "lowest_plasma_frequency_eV": 4.0, "highest_plasma_frequency_eV": 4.36, "resistivity_times_mean_free_path_along_best_axis_1e-16_ohm_m2": 13.8, "resistivity_times_mean_free_path_along_worst_axis_1e-16_ohm_m2": 15.9, "spin_polarisation_of_current_percent": 9}, "structure": {"cell": {"a": 7.623, "b": 7.729, "c": 11.055}, "sites": [["Cu", "4c", 0.25, 0.25, 0.25], ["Cu", "4e", 0, 0.25, 0.6305], ["Ni", "4a", 0, 0, 0], ["Te", "8h", 0, 0.013, 0.234], ["Te", "8i", 0.2294, 0.25, 0.0053]], "relaxed_in": "r²SCAN", "starting_structure": "a calculated one from the Alexandria database"}, "ground_state": {"method": "r²SCAN", "program": "dft", "energy_above_hull_meV_per_atom": 65, "magnetic_order": "ferromagnetic", "kind_of_order_is_decided_in_this_method": false}, "notes_on_the_results": {"notes": ["The plasma frequency is 4.36 eV along b, 4.13 along c and 4.00 along a, with a root mean square of 4.17.", "The resistivity times λ is 13.8 × 10⁻¹⁶ Ω m² along b, 15.3 along c and 15.9 along a, with a harmonic mean of 15.0.", "The mean plasma frequency is 3.08 eV for the majority spin and 2.81 eV for the minority spin, which add in squares. In these sums the two spins have 0.35 and 0.29 states per eV and atom, with root-mean-square velocities of 4.92 and 4.96 × 10⁵ m/s. With one relaxation time, the current's spin polarisation is 9%, in favour of the majority spin.", "The remaining notes are on the crystal's structure and ground state.", "The magnetic order is undecided, since the lowest states are too close to rank with confidence. DFT often gives a metal weak moments that the real one lacks, so this one's may not be real."]}, "run_times": {"this_property": ["r²SCAN single point with band energies, 14 runs (14 atoms, 300 k-points, spin-polarised): from 53 s (bands at 46 k-points) to 3.8 min (bands at 393 k-points) on 16 vCPUs (Intel Xeon), summing to 34 min.", "BoltzTraP2, band interpolation and Boltzmann transport, 5 runs (14 atoms, 19 bands): from 7 s (125 irreducible k-points) to 41 s (1,963 irreducible k-points) on 4 vCPUs (AMD EPYC), summing to 75 s.", "Together these used 9.0 vCPU-hours."]}}